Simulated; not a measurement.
{"formula": "InSbS4", "space_group": "P2/m", "property": "one free layer's structure and bands, and the energy to peel it off the crystal", "method": {"name": "r²SCAN+rVV10, with HSE06 for the gap that is marked so", "program": "dft", "known_error": "In our tests its exfoliation energies lay within the wide scatter of measurements for three crystals and 35% under the one measurement for a fourth, the gaps of 11 monolayers were on average a fifth narrower than tunnelling spectra give on a substrate (which itself narrows them), and the ionisation energies of three dichalcogenides were within 0.15 eV of the usual values on a substrate, so that with the narrow gaps their affinities came out 0.4 to 0.6 eV too large, while wide-gap BN's ionisation energy was 1.5 eV too small. Those tests were all without HSE06."}, "notes": ["X lies along the layer's a, and Y along its b.", "The layer's other figures leave out spin–orbit coupling.", "The shortest contact between the crystal's layers is S–S.", "The layer was relaxed with about 14 Å of vacuum between its images, keeping its symmetry, and wasn't tested for distortions or unstable vibrations. Its cell is converged to about 0.3% by its stress, with any steps made between relaxations in fixed cells.", "The space group and the ground state are the bulk crystal's, as are the sizes of the errors in the later notes, though their warnings about the method hold for the layer too.", "The remaining notes are on the crystal's structure and ground state.", "Without spin–orbit coupling, a narrow gap in r²SCAN+rVV10 of a compound of Sb, Te, Hg or Tl can be too wide as well as too narrow."], "caution": "Some of these results are doubtful; see the notes after them.", "values": {"exfoliation_energy_meV_per_Å2": 16.8, "exfoliation_energy_meV_per_atom": 66, "layer_band_gap_eV": 0.76, "layer_gap_is_direct": false, "layer_least_direct_gap_eV": 1.1, "layer_valence_top_at": "Y", "layer_conduction_bottom_at": "S", "layer_band_gap_hse06_eV": 1.34, "layer_band_gap_with_spin_orbit_eV": 0.77, "layer_ionisation_energy_eV": 6.66, "layer_electron_affinity_eV": 5.89, "layer_magnetic_order": "none", "layer_thickness_between_outermost_nuclei_Å": 2.99, "layer_strain_when_freed_percent": 0.0, "layer_spacing_in_the_crystal_Å": 5.91, "shortest_contact_between_layers_Å": 3.57}, "structure": {"free_layer": {"layer_group_in_its_standard_setting": "p2/m11", "cell": {"a": 3.666, "b": 6.381, "gamma": 90.0}, "columns": ["element", "x", "y", "height_Å"], "atoms": [["In", 0.0, 0.0, 0.0], ["Sb", 0.5, 0.5, 0.0], ["S", 0.0, 0.6554, -1.493], ["S", 0.5, 0.1825, -1.438], ["S", 0.5, 0.8175, 1.438], ["S", 0.0, 0.3446, 1.493]], "relaxed_in": "r²SCAN+rVV10"}, "bulk_crystal": {"cell": {"a": 6.381, "b": 3.666, "c": 5.909, "beta": 89.8}, "sites": [["In", "1a", 0, 0, 0], ["Sb", "1e", 0.5, 0.5, 0], ["S", "2m", 0.3423, 0, 0.251], ["S", "2n", 0.1817, 0.5, 0.7544]], "relaxed_in": "r²SCAN+rVV10", "starting_structure": "a calculated one from the Alexandria database"}}, "ground_state": {"method": "r²SCAN+rVV10", "program": "dft", "energy_above_hull_meV_per_atom": 66, "magnetic_order": "none"}, "notes_on_the_results": {"notes": ["Where the edges lie is less sure than the gap, since other valleys may come close.", "In HSE06, by the DFT code, at the same positions and without spin–orbit coupling, the layer's gap is 1.34 eV, indirect by 0.34 eV. The crystal's gap in HSE06 is 1.12 eV.", "In the DFT code's r²SCAN+rVV10, the layer's gap is 0.77 eV with spin–orbit coupling and 0.76 eV without."]}, "run_times": {"this_property": ["r²SCAN+rVV10 single point, 10 runs (6 atoms): from 7 s (30 k-points) to 17 s (45 k-points, cell with vacuum) on 4 vCPUs (AMD EPYC), summing to 2.0 min.", "r²SCAN+rVV10 single point (6 atoms, 315 k-points): 3 s on 16 vCPUs (AMD EPYC).", "r²SCAN+rVV10 relaxation in a fixed cell, 3 runs (6 atoms, 45 k-points, cell with vacuum): from 4 s (4 steps) to 6 s (5 steps) on 16 vCPUs, summing to 16 s.", "r²SCAN+rVV10 single point with band energies, 2 runs (6 atoms, 45 k-points, bands at 116 k-points, cell with vacuum): 9 to 10 s each on 16 vCPUs (AMD EPYC).", "r²SCAN+rVV10 single point with band energies, 2 runs (6 atoms, 45 k-points, bands at 39 k-points, cell with vacuum): 14 to 15 s each on 4 vCPUs (AMD EPYC).", "HSE06 single point with band energies (6 atoms, 70 k-points, bands at 5 k-points): 19 s on 32 vCPUs (AMD EPYC).", "HSE06 single point with band energies (6 atoms, 108 k-points, bands at 7 k-points): 10 s on 16 vCPUs (AMD EPYC).", "r²SCAN+rVV10+SOC single point with band energies (6 atoms, 30 k-points, bands at 12 k-points): 10 s on 16 vCPUs (AMD EPYC).", "Together these used 36 vCPU-minutes."]}}